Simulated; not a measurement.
{"formula": "KSrP", "space_group": "Pnma", "property": "band gap", "method": {"name": "HSE06, without phonons or spin–orbit coupling, but for the values that name the coupling", "program": "dft", "known_error": "In our tests on 150 semiconductors to which it gave 1 to 4 eV, HSE06 missed the measured gap by 0.3 eV on average, and was up to about 1 eV too narrow in ionic ones."}, "values": {"band_gap_eV": 2.28, "gap_type": "direct", "valence_top_at": "Γ", "conduction_bottom_at": "Γ", "least_direct_gap_eV": 2.28, "band_gap_with_spin_orbit_eV": 2.28}, "structure": {"cell": {"a": 8.366, "b": 5.084, "c": 8.844}, "sites": [["K", "4c", 0.0144, 0.25, 0.1736], ["Sr", "4c", 0.1537, 0.25, 0.5862], ["P", "4c", 0.2887, 0.25, 0.9038]], "relaxed_in": "r²SCAN+rVV10", "starting_structure": "a calculated one from the Open Quantum Materials Database"}, "ground_state": {"method": "r²SCAN+rVV10", "program": "dft", "energy_above_hull_meV_per_atom": 0, "band_gap_eV": 2.0, "magnetic_order": "none"}, "notes_on_the_results": {"notes": ["Spin–orbit coupling doesn't change the gap in r²SCAN on this structure, and so is taken not to change HSE06's."]}, "run_times": {"this_property": ["HSE06 single point with band energies (12 atoms, 45 k-points, bands at 8 k-points): 19 s on 16 vCPUs (Intel Xeon).", "r²SCAN single point, 2 runs (12 atoms): 10 s (24 k-points) and 24 s (108 k-points) on 4 vCPUs (Intel Xeon).", "r²SCAN single point with band energies (12 atoms, 24 k-points, bands at 54 k-points): 8 s on 16 vCPUs (Intel Xeon).", "r²SCAN single point with band energies (12 atoms, 24 k-points, bands at 9 k-points): 13 s on 4 vCPUs (Intel Xeon).", "r²SCAN+SOC single point with band energies (12 atoms, 24 k-points, with a search for the band edges over many further k-points): 14 s on 16 vCPUs (Intel Xeon).", "Together these used 14 vCPU-minutes.", "Of these, the runs added for a study of the band edges with spin–orbit coupling (methods run: r²SCAN, r²SCAN+SOC) used 9.0 vCPU-minutes.", "A calculation may also rest on runs that weren't added for it."]}}